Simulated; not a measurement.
{"formula": "Cs2NaNpCl6", "space_group": "I4/m", "property": "band gap", "method": {"name": "HSE06, without phonons or spin–orbit coupling", "program": "dft", "known_error": "We have no test on such magnets, and in our tests on four magnetic dioxides of actinides HSE06 missed the measured gap by 0.3 eV on average."}, "notes": ["The least direct gap is taken within one spin.", "Spin–orbit coupling, which is left out, splits a partly filled f shell, and may change this gap markedly.", "Coordinates of k are in the reciprocal axes of the conventional cell.", "The remaining notes are on the crystal's structure and ground state.", "A partly filled 5f shell has several states in r²SCAN, and a calculation can end in one that is up to 0.1 eV per atom above the lowest, with another gap and another ranking of the magnetic orders.", "The ground state's moments on neptunium are the spins alone, without the orbital moments that spin–orbit coupling brings. The real moments on neptunium, and their order, may be quite different, or they may vanish.", "r²SCAN puts the filled 5f levels of neptunium too high and the empty ones too low, so the real gap may be much wider than r²SCAN's, as it was by 1.5 to 2 eV in our tests of three dioxides.", "r²SCAN+rVV10 can choose the wrong magnetic order, or give one to a crystal that really has none."], "caution": "The crystal's structure or ground state is in some doubt; see the notes after the results.", "structure": {"cell": {"a": 7.614, "c": 10.902}, "sites": [["Cs", "4d", 0, 0.5, 0.25], ["Na", "2a", 0, 0, 0], ["Np", "2b", 0, 0, 0.5], ["Cl", "4e", 0, 0, 0.2502], ["Cl", "8h", 0.2182, 0.2806, 0]], "relaxed_in": "r²SCAN+rVV10", "starting_structure": "a calculated one from the Open Quantum Materials Database"}, "values": {"band_gap_eV": 3.75, "gap_type": "indirect, but nearly direct", "valence_top_at": "Γ", "conduction_bottom_at": "zone-boundary point k = (0.5, 0, 0.5)", "least_direct_gap_eV": 3.76, "least_direct_gap_at": "Γ", "band_gap_with_spin_orbit_eV": null}, "ground_state": {"method": "r²SCAN+rVV10", "program": "dft", "energy_above_hull_meV_per_atom": 3, "band_gap_eV": 1.85, "band_gap_with_spin_orbit_eV": 1.71, "magnetic_order": "ferromagnetic", "kind_of_order_is_decided_in_this_method": false}, "notes_on_the_results": {"notes": ["Both edges belong to the majority spin.", "HSE06 with spin–orbit coupling isn't set up here for magnets. The change that the coupling makes in r²SCAN+rVV10 would leave a gap of 3.62 eV, but what it does to this partly filled shell there needn't hold in HSE06.", "The remaining notes are on the crystal's structure and ground state.", "The magnetic order is undecided, since the lowest states are too close to rank with confidence.", "A distortion to a lower symmetry strains the crystal by up to 0.9% and shifts atoms by up to 0.06 Å, which is averaged out in the structure that is given."]}, "run_times": {"this_property": ["HSE06 single point with band energies, 2 runs (10 atoms, 3×3×3 k-mesh, bands at 8 k-points, spin-polarised): 6.8 to 7.6 min each on 16 vCPUs (Intel Xeon).", "PBEsol+U single point, 3 runs (10 atoms, 12 k-points, spin-polarised): 15 to 73 s each on 4 vCPUs (Intel Xeon), summing to 1.9 min.", "PBEsol+U search for the lowest filling of the orbitals (10 atoms, 12 k-points, spin-polarised, light settings): 3.0 min on 4 vCPUs (Intel Xeon).", "Together these used 4.2 vCPU-hours."]}}